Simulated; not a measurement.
{"material": "Si₀.₄₆₈₇₅Ge₀.₅₃₁₂₅/Si₀.₆₂₅Ge₀.₃₇₅ on Si₀.₇₅Ge₀.₂₅(110)", "family": "junctions of silicon, germanium and tin", "design": {"substrate": "Si0.75Ge0.25", "face": "110", "first": "Si0.46875Ge0.53125", "second": "Si0.625Ge0.375"}, "junction": "Si₀.₄₆₈₇₅Ge₀.₅₃₁₂₅/Si₀.₆₂₅Ge₀.₃₇₅ on Si₀.₇₅Ge₀.₂₅(110)", "substrate": "Si0.75Ge0.25", "face": "110", "method": "VASP. Each layer is strained to the substrate's lattice and relaxed in r²SCAN+rVV10. Its band edges are HSE06's, plus the shift that spin–orbit coupling gives the valence edge in r²SCAN. A superlattice of the two, relaxed in r²SCAN, lines them up. An alloy's conduction edge is the centre of its lowest unfolded valley. Its valence edge comes from the centre of its cell's three top levels, split again by the standard three-band formula, with its parents' calculated splitting under this strain and the cell's own strength of spin–orbit coupling.", "check_against_measurements": {"summary": "Against 19 measured junctions on (001), the barrier for holes missed by 0.10 eV on average, which passed narrowly. Most were measured by only one laboratory each, 17 have pure silicon as one side, and only three differ in tin, by up to 10%. The four barriers for electrons all join silicon to alloys with at most 35% germanium, so those in germanium-rich or tin alloys are unchecked, as are junctions of germanium with its tin alloys, the (110) face and the gaps.", "properties": {"barrier for holes": {"bar": "met", "least_change_taken_as_resolved": "0.2 eV"}, "barrier for electrons": {"bar": "missed, with only four measured junctions against the six needed, though those were 0.05 eV off on average", "least_change_taken_as_resolved": "0.2 eV"}}}, "limits": "The atoms are at rest and the interfaces abrupt. Each layer is taken as coherent and uniform, whether or not it could be grown so. This method's gaps are mostly too small, by up to about 0.3 eV in cubic III–V compounds, 0.5 in cubic II–VI ones and 0.9 in ZnO, so it can close a narrow gap that is really open. Against the centre of the top levels in cells of 256 atoms, in r²SCAN without spin–orbit coupling, an alloy's valence edge was mostly within 0.04 eV, but up to 0.12 too low in alloys of very unlike anions, whose highest, partly localised level lay up to 0.18 above it. The small cell also mixes the valleys, so the conduction edge can lie 0.3 eV above the cell's lowest level, and is then uncertain by about 0.1.", "definition": "A barrier is the step in energy that a carrier meets in passing from the first layer into the second, as the mean of the superlattice's two interfaces. For electrons it is the second layer's conduction edge less the first's, and for holes the first layer's valence edge less the second's.", "barriers_eV": {"HSE06": {"electrons": -0.052, "holes": 0.158}, "HSE06 with spin–orbit coupling": {"electrons": -0.052, "holes": 0.165}}, "alignment_as_calculated": "of type II, with electrons in the second layer and holes in the first, whose edges lie 0.78 eV apart, though its smaller barrier is near enough to zero for the method's error to change the type", "first_layer": {"material": "Si0.46875Ge0.53125", "cell": "one special quasirandom structure of 32 atoms", "unstrained_a_by_Vegards_law_A": 5.548, "mean_strain_in_plane_percent": -1.12, "strain_along_growth_axis_percent": 0.3, "mean_tensile_stress_in_plane_GPa": -2.0, "mean_bond_lengths_A": {"Ge–Ge": 2.425, "Si–Ge": 2.383, "Si–Si": 2.348}, "band_gap_eV": {"HSE06": 0.887, "HSE06 with spin–orbit coupling": 0.836}, "HSE06_valleys_above_conduction_edge_eV": {"Δ": [0.12, 0.12, 0.0], "X": [0.24, 0.23, 0.07], "L": [0.64, 0.64, 0.47, 0.48], "Γ": [1.6]}, "splitting_of_top_two_valence_bands_from_its_parents_under_this_strain_eV": 0.074, "small_cells_own_highest_level_above_the_valence_edge_eV": -0.008, "structure_before_relaxing": {"cell_A": [[7.758, 0.0, 0.0], [0.0, 10.972, 0.0], [0.0, 0.0, 7.899]], "symbols": ["Ge", "Ge", "Ge", "Ge", "Ge", "Si", "Si", "Si", "Si", "Si", "Si", "Ge", "Si", "Ge", "Si", "Si", "Ge", "Si", "Ge", "Ge", "Ge", "Ge", "Ge", "Si", "Si", "Ge", "Ge", "Ge", "Si", "Si", "Ge", "Si"], "positions_A": [[0.0, 0.0, 0.987], [0.0, 1.372, 2.962], [1.94, 2.743, 2.962], [1.94, 4.114, 0.987], [0.0, 0.0, 4.937], [0.0, 1.372, 6.912], [1.94, 2.743, 6.912], [1.94, 4.114, 4.937], [0.0, 5.486, 0.987], [0.0, 6.858, 2.962], [1.94, 8.229, 2.962], [1.94, 9.6, 0.987], [0.0, 5.486, 4.937], [0.0, 6.858, 6.912], [1.94, 8.229, 6.912], [1.94, 9.6, 4.937], [3.879, 0.0, 0.987], [3.879, 1.372, 2.962], [5.819, 2.743, 2.962], [5.819, 4.114, 0.987], [3.879, 0.0, 4.937], [3.879, 1.372, 6.912], [5.819, 2.743, 6.912], [5.819, 4.114, 4.937], [3.879, 5.486, 0.987], [3.879, 6.858, 2.962], [5.819, 8.229, 2.962], [5.819, 9.6, 0.987], [3.879, 5.486, 4.937], [3.879, 6.858, 6.912], [5.819, 8.229, 6.912], [5.819, 9.6, 4.937]]}, "structure_after_relaxing": {"cell_A": [[7.758, 0.0, 0.0], [0.0, 10.972, 0.0], [0.0, 0.0, 7.87]], "symbols": ["Ge", "Ge", "Ge", "Ge", "Ge", "Si", "Si", "Si", "Si", "Si", "Si", "Ge", "Si", "Ge", "Si", "Si", "Ge", "Si", "Ge", "Ge", "Ge", "Ge", "Ge", "Si", "Si", "Ge", "Ge", "Ge", "Si", "Si", "Ge", "Si"], "positions_A": [[0.014, 0.028, 0.948], [0.004, 1.371, 2.965], [1.968, 2.772, 2.982], [1.938, 4.13, 0.957], [0.012, -0.029, 4.953], [0.029, 1.394, 6.868], [1.912, 2.77, 6.856], [1.938, 4.13, 4.943], [0.012, 5.522, 1.008], [0.03, 6.826, 2.966], [1.913, 8.211, 2.98], [1.94, 9.54, 0.984], [0.01, 5.471, 4.895], [0.025, 6.831, 6.873], [1.966, 8.211, 6.857], [1.94, 9.543, 4.919], [3.867, 0.029, 1.01], [3.874, 1.373, 2.967], [5.788, 2.772, 2.982], [5.818, 4.164, 0.984], [3.869, -0.029, 4.891], [3.851, 1.393, 6.869], [5.849, 2.772, 6.856], [5.818, 4.161, 4.92], [3.867, 5.522, 0.953], [3.85, 6.825, 2.966], [5.849, 8.211, 2.981], [5.819, 9.591, 0.98], [3.868, 5.471, 4.951], [3.853, 6.831, 6.872], [5.788, 8.212, 6.856], [5.819, 9.589, 4.922]]}}, "second_layer": {"material": "Si0.625Ge0.375", "cell": "one special quasirandom structure of 32 atoms", "unstrained_a_by_Vegards_law_A": 5.514, "mean_strain_in_plane_percent": -0.51, "strain_along_growth_axis_percent": 0.02, "mean_tensile_stress_in_plane_GPa": -0.8, "mean_bond_lengths_A": {"Ge–Ge": 2.429, "Si–Ge": 2.388, "Si–Si": 2.353}, "band_gap_eV": {"HSE06": 0.992, "HSE06 with spin–orbit coupling": 0.949}, "HSE06_valleys_above_conduction_edge_eV": {"Δ": [0.06, 0.05, 0.0], "X": [0.19, 0.15, 0.1], "L": [0.7, 0.71, 0.64, 0.64], "Γ": [1.93]}, "splitting_of_top_two_valence_bands_from_its_parents_under_this_strain_eV": 0.04, "small_cells_own_highest_level_above_the_valence_edge_eV": -0.006, "structure_before_relaxing": {"cell_A": [[7.758, 0.0, 0.0], [0.0, 10.972, 0.0], [0.0, 0.0, 7.822]], "symbols": ["Si", "Si", "Si", "Si", "Ge", "Si", "Si", "Si", "Si", "Si", "Si", "Ge", "Ge", "Si", "Ge", "Ge", "Si", "Si", "Si", "Si", "Ge", "Ge", "Ge", "Si", "Si", "Si", "Ge", "Ge", "Ge", "Ge", "Si", "Si"], "positions_A": [[0.0, 0.0, 0.978], [0.0, 1.372, 2.933], [1.94, 2.743, 2.933], [1.94, 4.114, 0.978], [0.0, 0.0, 4.889], [0.0, 1.372, 6.844], [1.94, 2.743, 6.844], [1.94, 4.114, 4.889], [0.0, 5.486, 0.978], [0.0, 6.858, 2.933], [1.94, 8.229, 2.933], [1.94, 9.6, 0.978], [0.0, 5.486, 4.889], [0.0, 6.858, 6.844], [1.94, 8.229, 6.844], [1.94, 9.6, 4.889], [3.879, 0.0, 0.978], [3.879, 1.372, 2.933], [5.819, 2.743, 2.933], [5.819, 4.114, 0.978], [3.879, 0.0, 4.889], [3.879, 1.372, 6.844], [5.819, 2.743, 6.844], [5.819, 4.114, 4.889], [3.879, 5.486, 0.978], [3.879, 6.858, 2.933], [5.819, 8.229, 2.933], [5.819, 9.6, 0.978], [3.879, 5.486, 4.889], [3.879, 6.858, 6.844], [5.819, 8.229, 6.844], [5.819, 9.6, 4.889]]}, "structure_after_relaxing": {"cell_A": [[7.758, 0.0, 0.0], [0.0, 10.972, 0.0], [0.0, 0.0, 7.8]], "symbols": ["Si", "Si", "Si", "Si", "Ge", "Si", "Si", "Si", "Si", "Si", "Si", "Ge", "Ge", "Si", "Ge", "Ge", "Si", "Si", "Si", "Si", "Ge", "Ge", "Ge", "Si", "Si", "Si", "Ge", "Ge", "Ge", "Ge", "Si", "Si"], "positions_A": [[0.004, 0.053, 0.983], [-0.007, 1.404, 2.9], [1.935, 2.744, 2.914], [1.931, 4.119, 0.979], [-0.022, 0.032, 4.868], [0.025, 1.385, 6.85], [1.915, 2.77, 6.835], [1.93, 4.067, 4.871], [-0.002, 5.485, 0.983], [0.023, 6.841, 2.9], [1.935, 8.184, 2.908], [1.933, 9.627, 1.013], [0.003, 5.478, 4.867], [-0.029, 6.836, 6.849], [1.914, 8.21, 6.842], [1.933, 9.569, 4.838], [3.877, 0.027, 1.004], [3.886, 1.405, 2.9], [5.824, 2.75, 2.91], [5.825, 4.14, 1.011], [3.903, 0.004, 4.845], [3.853, 1.384, 6.851], [5.845, 2.778, 6.84], [5.826, 4.088, 4.84], [3.878, 5.458, 1.003], [3.855, 6.84, 2.899], [5.823, 8.205, 2.935], [5.827, 9.633, 0.957], [3.874, 5.45, 4.844], [3.91, 6.834, 6.85], [5.844, 8.233, 6.815], [5.829, 9.577, 4.891]]}}, "superlattice_before_relaxing": {"cell_A": [[7.758, 0.0, 0.0], [0.0, 10.972, 0.0], [0.0, 0.0, 31.339]], "symbols": ["Ge", "Ge", "Ge", "Ge", "Ge", "Si", "Si", "Si", "Si", "Si", "Si", "Ge", "Si", "Ge", "Si", "Si", "Ge", "Si", "Ge", "Ge", "Ge", "Ge", "Ge", "Si", "Si", "Ge", "Ge", "Ge", "Si", "Si", "Ge", "Si", "Ge", "Ge", "Ge", "Ge", "Ge", "Si", "Si", "Si", "Si", "Si", "Si", "Ge", "Si", "Ge", "Si", "Si", "Ge", "Si", "Ge", "Ge", "Ge", "Ge", "Ge", "Si", "Si", "Ge", "Ge", "Ge", "Si", "Si", "Ge", "Si", "Si", "Si", "Si", "Si", "Ge", "Si", "Si", "Si", "Si", "Si", "Si", "Ge", "Ge", "Si", "Ge", "Ge", "Si", "Si", "Si", "Si", "Ge", "Ge", "Ge", "Si", "Si", "Si", "Ge", "Ge", "Ge", "Ge", "Si", "Si", "Si", "Si", "Si", "Si", "Ge", "Si", "Si", "Si", "Si", "Si", "Si", "Ge", "Ge", "Si", "Ge", "Ge", "Si", "Si", "Si", "Si", "Ge", "Ge", "Ge", "Si", "Si", "Si", "Ge", "Ge", "Ge", "Ge", "Si", "Si"], "positions_A": [[0.014, 0.028, 0.948], [0.004, 1.371, 2.965], [1.968, 2.772, 2.982], [1.938, 4.13, 0.957], [0.012, 10.943, 4.953], [0.029, 1.394, 6.868], [1.912, 2.77, 6.856], [1.938, 4.13, 4.943], [0.012, 5.522, 1.008], [0.03, 6.826, 2.966], [1.913, 8.211, 2.98], [1.94, 9.54, 0.984], [0.01, 5.471, 4.895], [0.025, 6.831, 6.873], [1.966, 8.211, 6.857], [1.94, 9.543, 4.919], [3.867, 0.029, 1.01], [3.874, 1.373, 2.967], [5.788, 2.772, 2.982], [5.818, 4.164, 0.984], [3.869, 10.943, 4.891], [3.851, 1.393, 6.869], [5.849, 2.772, 6.856], [5.818, 4.161, 4.92], [3.867, 5.522, 0.953], [3.85, 6.825, 2.966], [5.849, 8.211, 2.981], [5.819, 9.591, 0.98], [3.868, 5.471, 4.951], [3.853, 6.831, 6.872], [5.788, 8.212, 6.856], [5.819, 9.589, 4.922], [0.014, 0.028, 8.818], [0.004, 1.371, 10.835], [1.968, 2.772, 10.851], [1.938, 4.13, 8.827], [0.012, 10.943, 12.822], [0.029, 1.394, 14.738], [1.912, 2.77, 14.726], [1.938, 4.13, 12.813], [0.012, 5.522, 8.878], [0.03, 6.826, 10.836], [1.913, 8.211, 10.85], [1.94, 9.54, 8.853], [0.01, 5.471, 12.765], [0.025, 6.831, 14.742], [1.966, 8.211, 14.727], [1.94, 9.543, 12.788], [3.867, 0.029, 8.879], [3.874, 1.373, 10.836], [5.788, 2.772, 10.851], [5.818, 4.164, 8.853], [3.869, 10.943, 12.761], [3.851, 1.393, 14.739], [5.849, 2.772, 14.726], [5.818, 4.161, 12.789], [3.867, 5.522, 8.823], [3.85, 6.825, 10.835], [5.849, 8.211, 10.851], [5.819, 9.591, 8.85], [3.868, 5.471, 12.82], [3.853, 6.831, 14.742], [5.788, 8.212, 14.725], [5.819, 9.589, 12.792], [0.004, 0.053, 16.722], [7.752, 1.404, 18.64], [1.935, 2.744, 18.654], [1.931, 4.119, 16.719], [7.737, 0.032, 20.608], [0.025, 1.385, 22.59], [1.915, 2.77, 22.575], [1.93, 4.067, 20.61], [7.757, 5.485, 16.722], [0.023, 6.841, 18.639], [1.935, 8.184, 18.648], [1.933, 9.627, 16.753], [0.003, 5.478, 20.606], [7.73, 6.836, 22.589], [1.914, 8.21, 22.581], [1.933, 9.569, 20.577], [3.877, 0.027, 16.743], [3.886, 1.405, 18.639], [5.824, 2.75, 18.649], [5.825, 4.14, 16.751], [3.903, 0.004, 20.584], [3.853, 1.384, 22.59], [5.845, 2.778, 22.579], [5.826, 4.088, 20.579], [3.878, 5.458, 16.742], [3.855, 6.84, 18.638], [5.823, 8.205, 18.675], [5.827, 9.633, 16.696], [3.874, 5.45, 20.583], [3.91, 6.834, 22.589], [5.844, 8.233, 22.555], [5.829, 9.577, 20.631], [0.004, 0.053, 24.522], [7.752, 1.404, 26.44], [1.935, 2.744, 26.453], [1.931, 4.119, 24.518], [7.737, 0.032, 28.408], [0.025, 1.385, 30.389], [1.915, 2.77, 30.374], [1.93, 4.067, 28.41], [7.757, 5.485, 24.522], [0.023, 6.841, 26.439], [1.935, 8.184, 26.447], [1.933, 9.627, 24.553], [0.003, 5.478, 28.406], [7.73, 6.836, 30.388], [1.914, 8.21, 30.381], [1.933, 9.569, 28.377], [3.877, 0.027, 24.543], [3.886, 1.405, 26.439], [5.824, 2.75, 26.449], [5.825, 4.14, 24.55], [3.903, 0.004, 28.384], [3.853, 1.384, 30.39], [5.845, 2.778, 30.379], [5.826, 4.088, 28.379], [3.878, 5.458, 24.542], [3.855, 6.84, 26.438], [5.823, 8.205, 26.475], [5.827, 9.633, 24.496], [3.874, 5.45, 28.383], [3.91, 6.834, 30.389], [5.844, 8.233, 30.355], [5.829, 9.577, 28.43]]}, "superlattice_after_relaxing": {"cell_A": [[7.758, 0.0, 0.0], [0.0, 10.972, 0.0], [0.0, 0.0, 31.339]], "symbols": ["Ge", "Ge", "Ge", "Ge", "Ge", "Si", "Si", "Si", "Si", "Si", "Si", "Ge", "Si", "Ge", "Si", "Si", "Ge", "Si", "Ge", "Ge", "Ge", "Ge", "Ge", "Si", "Si", "Ge", "Ge", "Ge", "Si", "Si", "Ge", "Si", "Ge", "Ge", "Ge", "Ge", "Ge", "Si", "Si", "Si", "Si", "Si", "Si", "Ge", "Si", "Ge", "Si", "Si", "Ge", "Si", "Ge", "Ge", "Ge", "Ge", "Ge", "Si", "Si", "Ge", "Ge", "Ge", "Si", "Si", "Ge", "Si", "Si", "Si", "Si", "Si", "Ge", "Si", "Si", "Si", "Si", "Si", "Si", "Ge", "Ge", "Si", "Ge", "Ge", "Si", "Si", "Si", "Si", "Ge", "Ge", "Ge", "Si", "Si", "Si", "Ge", "Ge", "Ge", "Ge", "Si", "Si", "Si", "Si", "Si", "Si", "Ge", "Si", "Si", "Si", "Si", "Si", "Si", "Ge", "Ge", "Si", "Ge", "Ge", "Si", "Si", "Si", "Si", "Ge", "Ge", "Ge", "Si", "Si", "Si", "Ge", "Ge", "Ge", "Ge", "Si", "Si"], "positions_A": [[0.004, 0.037, 0.963], [0.001, 1.374, 2.984], [1.966, 2.777, 2.978], [1.93, 4.142, 0.946], [0.013, 10.942, 4.971], [0.029, 1.393, 6.888], [1.911, 2.77, 6.871], [1.939, 4.127, 4.953], [0.001, 5.545, 1.004], [0.03, 6.823, 2.981], [1.91, 8.209, 3.019], [1.931, 9.564, 1.052], [0.011, 5.468, 4.908], [0.025, 6.83, 6.884], [1.967, 8.21, 6.881], [1.941, 9.541, 4.949], [3.877, 0.018, 1.022], [3.877, 1.374, 2.974], [5.791, 2.772, 3.004], [5.827, 4.156, 1.001], [3.866, 10.946, 4.904], [3.85, 1.393, 6.885], [5.85, 2.772, 6.875], [5.817, 4.164, 4.94], [3.878, 5.503, 1.0], [3.848, 6.823, 2.995], [5.85, 8.21, 2.988], [5.828, 9.569, 0.966], [3.866, 5.47, 4.976], [3.852, 6.83, 6.894], [5.787, 8.213, 6.864], [5.818, 9.591, 4.929], [0.014, 0.031, 8.841], [0.003, 1.371, 10.865], [1.969, 2.773, 10.879], [1.938, 4.129, 8.846], [0.012, 10.945, 12.857], [0.029, 1.39, 14.788], [1.912, 2.782, 14.777], [1.938, 4.13, 12.846], [0.011, 5.522, 8.89], [0.031, 6.824, 10.846], [1.911, 8.211, 10.861], [1.939, 9.541, 8.871], [0.01, 5.472, 12.775], [0.028, 6.826, 14.753], [1.967, 8.216, 14.73], [1.939, 9.54, 12.795], [3.866, 0.03, 8.898], [3.873, 1.373, 10.858], [5.787, 2.772, 10.879], [5.818, 4.163, 8.876], [3.868, 10.944, 12.784], [3.849, 1.391, 14.772], [5.848, 2.781, 14.769], [5.818, 4.161, 12.819], [3.867, 5.521, 8.842], [3.848, 6.824, 10.852], [5.85, 8.211, 10.865], [5.819, 9.591, 8.862], [3.868, 5.474, 12.838], [3.851, 6.825, 14.762], [5.789, 8.214, 14.748], [5.819, 9.586, 12.809], [0.014, 0.048, 16.708], [7.755, 1.404, 18.623], [1.937, 2.741, 18.656], [1.939, 4.108, 16.727], [7.735, 0.034, 20.591], [0.025, 1.387, 22.57], [1.914, 2.772, 22.559], [1.929, 4.069, 20.6], [7.768, 5.461, 16.727], [0.024, 6.839, 18.623], [1.936, 8.184, 18.611], [1.942, 9.604, 16.686], [0.003, 5.48, 20.593], [7.73, 6.834, 22.577], [1.915, 8.21, 22.556], [1.932, 9.57, 20.547], [3.867, 0.04, 16.731], [3.883, 1.406, 18.633], [5.821, 2.751, 18.629], [5.817, 4.146, 16.733], [3.905, 0.001, 20.571], [3.852, 1.385, 22.574], [5.844, 2.778, 22.559], [5.828, 4.086, 20.559], [3.868, 5.476, 16.696], [3.855, 6.84, 18.61], [5.822, 8.206, 18.667], [5.818, 9.655, 16.709], [3.875, 5.448, 20.557], [3.911, 6.832, 22.567], [5.845, 8.23, 22.545], [5.83, 9.575, 20.623], [0.004, 0.053, 24.499], [7.753, 1.407, 26.41], [1.935, 2.744, 26.426], [1.932, 4.12, 24.498], [7.737, 0.031, 28.373], [0.025, 1.391, 30.339], [1.914, 2.761, 30.323], [1.93, 4.067, 28.377], [7.758, 5.484, 24.51], [0.024, 6.839, 26.429], [1.935, 8.183, 26.438], [1.934, 9.625, 24.535], [0.004, 5.476, 28.397], [7.729, 6.84, 30.379], [1.916, 8.205, 30.378], [1.933, 9.571, 28.372], [3.877, 0.028, 24.525], [3.886, 1.407, 26.418], [5.824, 2.751, 26.422], [5.825, 4.141, 24.528], [3.905, 0.003, 28.361], [3.853, 1.389, 30.357], [5.847, 2.77, 30.334], [5.827, 4.089, 28.348], [3.878, 5.458, 24.522], [3.855, 6.838, 26.422], [5.823, 8.203, 26.461], [5.827, 9.632, 24.483], [3.874, 5.446, 28.366], [3.913, 6.839, 30.369], [5.844, 8.229, 30.332], [5.829, 9.58, 28.413]]}, "run_times": ["r²SCAN+rVV10 relaxation of a strained layer in VASP, 2 runs (32 atoms): 868 to 1,439 s each on 16 vCPUs (AMD EPYC, Intel Xeon).", "r²SCAN and HSE06 levels of a strained layer in VASP, 2 runs (32 atoms): 1,455 to 1,539 s each on 16 vCPUs (AMD EPYC, Intel Xeon).", "r²SCAN levels of a strained layer, without and with spin–orbit coupling, in VASP, 2 runs (32 atoms): 527 to 829 s each on 16 vCPUs (Intel Xeon).", "r²SCAN relaxation of the superlattice in VASP (128 atoms): 1,801 s on 60 vCPUs (AMD EPYC)."]}